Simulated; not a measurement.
{"film": "amorphous In–Ga–Zn oxide (In:Ga:Zn = 1:3:6)", "defect": "one added H", "method": "Plane-wave PAW DFT in VASP 6.6.1, with the potentials In_d, Ga_d_GW, Zn, O and H, at 450 eV, in a periodic amorphous cell of about 72 metal atoms, made self-consistent at the one k-point (¼, ¼, ¼). Each run begins with a rough one in PBEsol, which in a charged cell gives a BRMIX warning, as it starts from neutral atoms. Every run is a single point at a structure that r²SCAN relaxed in our DFT code, in a cell that a learned potential had quenched. A defect's structure is a minimum from a search about one site. It needn't be the lowest there, nor its charge the stable one. The cell has one defect for about 100 O, and a uniform background cancels any charge. Its O are matched to the perfect film's by the least movement, which also names any vacant site, and a distance from the defect is from the nearest of that site and its H. r²SCAN and LAK are meta-GGAs, and HSE06 is a screened hybrid. A quadrupole coupling, as NMR sees it, is C_Q = eQV_zz/h, where V_zz is the largest principal value in size of the electric field gradient at the nucleus, with the atoms at rest and no spin. η is that tensor's asymmetry, from 0 to 1, and near 1 the sign of C_Q means little. Q is 2.85783 for ²H, −25.58 for ¹⁷O, 772 for ¹¹⁵In, 107 for ⁷¹Ga and 122 for ⁶⁷Zn, in mb (Pyykkö, Mol. Phys. 116, 1328, 2018), the last good to 8%. The cores are frozen, so their polarisation is left out. The atoms described are any H, any hydroxyl's O, the nearest metal to any H on metal and, where electrons are trapped, the nearby metal or pair of metals whose spheres gain most s electrons in r²SCAN. Beside an H, those must also match the metals that hold the electrons in our DFT code. If that leaves no O or no metal, the most changed one is added, which is that within 4 Å whose 1s level the defect moves most, up or down. In, Ga and Zn count as bonded to O within 2.65, 2.35 and 2.5 Å, and to H within 2.45, 2.2 and 2.25, and H to O within 1.3.", "film's_making": "The film is modelled by 8 cubic, periodic and stoichiometric cells of 154 atoms, with no surface and no hydrogen of their own. A learned potential cooled each from a melt, at 10 K/ps from 1,900 to 700 K, at no pressure. r²SCAN relaxed the cells to zero pressure, though a cube keeps a shear stress of about 1 GPa, and aged them: it put a vacancy (neutral, and +2) or a proton at each O, or a hydride beside each metal atom, relaxed, undid that and relaxed again, and kept any form that was over 0.04 eV lower with no O–O or metal–metal bond. A wider search can still find lower ones. A sputtered or ALD film isn't made so, and its structure may differ.", "known_errors": "Against PySCF's r²SCAN with all electrons in 11 small molecules, the gradients at In, Ga and Zn were on average 10 to 12% too small with the usual potentials, and 2 to 4% with semicore ones, which free the next s and p shells. With either they were about 4% too small at O, and 3% too large at H. In four cells of amorphous InGaZnO₄, semicore potentials raised In's by 10%, Ga's by 9% and Zn's by 4%. No value here is corrected for that. In five defects' cells with the usual potentials, a cutoff of 600 eV or four k-points moved an element's in r²SCAN by under 1% on average. No larger cell was tried, and no second code has repeated a film.", "lab_check": "Against seven measured couplings of Zn, Ga and O in crystalline oxides and hydroxides, r²SCAN's median miss was 20%, which misses our bar of 15%, LAK's 20% and HSE06's 18%. r²SCAN's were 20 to 26% too small at three Ga, 43% at the one Zn, and up to 17% too large at three O. With semicore potentials, which we tried afterwards, its median miss was 18%. We found none at In or H, or in a film.", "series": "Quadrupole couplings: added H atoms in amorphous In–Ga–Zn oxide (In:Ga:Zn = 1:3:6)", "cell": {"name": "cell 4, site 108", "atoms_with_no_defect": "In7 Ga21 Zn42 O84", "side_Å": 12.47, "film's_density_g/cm³": 5.44}, "charge": "+1", "hydrogen_is": "a hydroxyl", "atoms_within_4_Å_of_the_defect_or_described_below,_by_their_numbers_in_this_cell,_xyz_in_Å": "H 154: 0.00 0.00 0.00; O 123: 0.89 0.41 0.30; O 125: -1.20 -0.66 -0.66; Zn 32: 1.97 -1.22 1.04; Zn 65: 0.99 1.11 2.21; In 0: 2.18 0.77 -1.38; Zn 37: -0.74 -0.88 -2.45; O 124: 0.46 -2.36 1.40; Ga 18: -2.77 0.09 -0.20; O 79: -2.25 1.81 0.44; Zn 68: -0.86 2.75 -0.50; O 86: -0.51 0.07 2.92; O 140: 0.87 2.51 -1.47; O 108: 1.25 -0.99 -2.76; Zn 30: -1.91 1.28 2.33; O 97: 3.23 -0.88 -0.41; Ga 25: -0.37 -1.74 2.94; Zn 64: -0.10 -3.52 0.07; O 129: 2.42 -0.37 2.75; O 82: -1.14 0.71 -3.60; O 142: -0.58 2.66 2.85; Zn 35: -0.15 2.38 -3.21", "about_this_form": ["The perfect film here is a lower form of the cell, to which the search for this defect led.", "The film doesn't go back once this defect is undone, so its changes include a lasting rearrangement."], "nuclei": [{"nucleus": "²H of atom 154", "is": "a hydroxyl's H", "neighbours_(and_how_many_O_each_metal_has)": "nearest O at 1.028 and 1.52 Å; its O has Zn at 2.04 Å (5 O), Zn at 2.09 Å (4 O), In at 2.15 Å (6 O)", "C_Q_MHz": {"r²SCAN": 0.138, "LAK": 0.134, "HSE06": 0.136}, "η": {"r²SCAN": 0.08, "LAK": 0.09, "HSE06": 0.08}}, {"nucleus": "¹⁷O of atom 123", "is": "a hydroxyl's O", "neighbours_(and_how_many_O_each_metal_has)": "Zn at 2.04 Å (5 O), Zn at 2.09 Å (4 O), In at 2.15 Å (6 O); H at 1.028 Å", "from_the_defect_Å": 1.03, "in_the_perfect_film": "Zn at 1.88 Å (4 O), Zn at 2.00 Å (5 O), Zn at 2.05 Å (4 O), In at 2.16 Å (6 O)", "moved_from_there_Å": 0.51, "in_the_perfect_film_in_r²SCAN": {"C_Q_MHz": -1.63, "η": 1.0}, "C_Q_MHz": {"r²SCAN": 3.88, "LAK": 3.9, "HSE06": 3.96}, "η": {"r²SCAN": 0.79, "LAK": 0.93, "HSE06": 0.75}}, {"nucleus": "¹¹⁵In of atom 0", "is": "the most changed metal within 4 Å", "neighbours": "O at 2.15, 2.18, 2.18, 2.18, 2.27 and 2.42 Å; nearest metal Zn at 3.14 Å", "from_the_defect_Å": 2.69, "in_the_perfect_film": "O at 2.05, 2.16, 2.17, 2.24, 2.29 and 2.52 Å; nearest metal Zn at 3.07 Å", "moved_from_there_Å": 0.09, "in_the_perfect_film_in_r²SCAN": {"C_Q_MHz": 309, "η": 0.78}, "C_Q_MHz": {"r²SCAN": 213, "LAK": 210, "HSE06": 223}, "η": {"r²SCAN": 0.65, "LAK": 0.65, "HSE06": 0.67}}], "other_atoms_within_4_Å": {"columns": "the atom (and its neighbours), its distance from the defect in Å, C_Q in MHz in the perfect film in r²SCAN, the same here in r²SCAN, LAK and HSE06, and η here in r²SCAN", "rows": ["O 125 (GaZn, was GaZn2) 1.53 5.22 4.14 3.89 4.31 0.94", "Zn 32 (4 O) 2.54 40.9 23.1 23.7 24.0 0.60", "Zn 65 (5 O) 2.66 22.4 -26.0 -26.3 -26.9 0.40", "Zn 37 (4 O) 2.70 -16.9 -21.7 -21.8 -22.7 0.51", "O 124 (GaZn2) 2.78 4.26 6.21 5.92 6.33 0.35", "Ga 18 (4 O) 2.78 16.4 21.6 21.8 22.5 0.84", "O 79 (GaZn3) 2.92 1.96 -2.52 -2.39 -2.61 0.68", "Zn 68 (4 O) 2.92 30.6 21.3 21.6 21.8 0.66", "O 86 (GaZn2, was GaZn3) 2.97 -3.33 3.82 3.55 3.98 0.81", "O 140 (InGaZn2) 3.04 -3.29 2.61 -2.54 2.71 0.98", "O 108 (InGa2Zn) 3.19 3.02 2.57 2.51 2.63 0.64", "Zn 30 (4 O) 3.27 -17.1 -17.0 -17.3 -17.9 0.59", "O 97 (InZn3, was InZn2) 3.38 -3.54 2.23 2.14 2.31 0.52", "Ga 25 (4 O) 3.43 12.1 20.6 20.7 21.5 0.36", "Zn 64 (4 O) 3.52 -29.8 -29.4 -29.5 -31.1 0.27", "O 129 (GaZn2) 3.68 4.62 3.45 3.27 3.57 0.49", "O 82 (Zn4) 3.84 1.43 1.85 1.85 1.83 0.87", "O 142 (GaZn3) 3.95 -3.30 -3.45 -3.28 -3.60 0.51", "Zn 35 (4 O) 4.00 16.0 -17.6 -17.8 -18.4 0.86"]}, "run_times": ["r²SCAN ground state, with core levels and field gradients, in VASP, 2 runs (154 to 155 atoms): 378 to 429 s each on 16 vCPUs (Intel Xeon).", "LAK ground state, with core levels and field gradients, in VASP (155 atoms): 852 s on 16 vCPUs (AMD EPYC).", "HSE06 ground state, with core levels and field gradients, in VASP (155 atoms): 2,729 s on 16 vCPUs (Intel Xeon)."]}